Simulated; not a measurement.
{"formula": "CsAuP", "space_group": "Cmce", "property": "effective masses", "method": {"name": "r²SCAN+rVV10 without spin–orbit coupling or phonons, as the bare bands' conductivity masses, averaged over each edge's carriers at 300 K", "program": "The DFT code and BoltzTraP2 26.3.1", "known_error": "In our tests against HSE06 with spin–orbit coupling, r²SCAN's mean masses were 8% off for the electrons of 12 semiconductors and 13% off for the holes of nine, which were mostly too light."}, "notes": ["A carrier's mass is the harmonic mean over directions.", "The distance to the next band is the least at one k-point, among the states within 0.1 eV of the edge.", "Spin–orbit coupling on its heavy atoms can change the masses markedly.", "Spin–orbit coupling splits a degenerate valence top, and can make the holes' density-of-states mass lighter.", "Values are capped at 50 mₑ. A heavier mass is only rough, and the interpolation's noise can make it far too light.", "Coordinates of k are in the reciprocal axes of the conventional cell."], "caution": "The crystal's structure or ground state is in some doubt; see the notes after the results.", "structure": {"cell": {"a": 6.782, "b": 12.759, "c": 8.342}, "sites": [["Cs", "8f", 0, 0.15, 0.1212], ["Au", "8e", 0.25, 0.4169, 0.25], ["P", "8f", 0, 0.0823, 0.5493]], "relaxed_in": "r²SCAN+rVV10", "starting_structure": "a calculated one from the Alexandria database"}, "values": {"electron_mass_mₑ": 0.66, "electron_masses_by_direction_mₑ": {"along a": 0.38, "along b": 1.0, "along c": 1.1}, "electron_density_of_states_mass_mₑ": 1.4, "effective_density_of_conduction_states_at_300_K_per_cm3": 4.3e+19, "conduction_bottom_at": "near k = (0, 0.75, 0.06)", "distance_to_the_next_conduction_band_eV": 0.2, "hole_mass_mₑ": 0.78, "hole_masses_by_direction_mₑ": {"along a": 0.49, "along c": 0.56, "along b": "over 50"}, "hole_density_of_states_mass_mₑ": 4.1, "effective_density_of_valence_states_at_300_K_per_cm3": 2.1e+20, "valence_top_at": "zone-boundary point k = (0.5, 0.5, 0.5)", "distance_to_the_next_valence_band_eV": 0.0}, "ground_state": {"method": "r²SCAN+rVV10", "program": "dft", "energy_above_hull_meV_per_atom": 0, "magnetic_order": "none"}, "notes_on_the_results": {"notes": ["Holes, whose edge lies at the zone-boundary point k = (0.5, 0.5, 0.5): 0.49 mₑ along a, 0.56 along c and 97 along b, with a harmonic mean of 0.78. Their density-of-states mass, with all bands and valleys, is 4.09 mₑ. Two bands meet at the edge, to within 5 meV.", "The remaining notes are on the crystal's structure and ground state.", "At its size, the gap in r²SCAN+rVV10 is typically 20 to 40% too narrow, by our tests, and can be under half the real one."]}, "run_times": {"this_property": ["r²SCAN+rVV10 single point with band energies, 6 runs (12 atoms, 36 k-points): from 9 s (bands at 199 k-points) to 54 s (bands at 320 k-points) on 16 vCPUs, summing to 2.3 min.", "r²SCAN+rVV10 single point with band energies (12 atoms, 36 k-points, bands at 2 k-points): 11 s on 4 vCPUs (Intel Xeon).", "BoltzTraP2, band interpolation and Boltzmann transport (12 atoms, 5 bands, 724 irreducible k-points): 18 s on 4 vCPUs (AMD EPYC).", "Together these used 39 vCPU-minutes."]}}